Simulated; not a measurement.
{"property": "capture of carriers at a defect's level", "host": "α-quartz SiO₂", "formula": "SiO2", "space_group": "P3_221", "defect": "C on a site of O next to Zr on a site of Si", "symbol": "C_O–Zr_Si", "level": "(0/-1)", "method": "Every value is calculated by DFT, and not measured, in our plane-wave PAW DFT code. Each is under its method's name: the screened hybrid HSE06; DD-r²SCAN, which is r²SCAN with a share of 1/ε∞ = 0.417 of unscreened exact exchange; the middle-range hybrid HISS; or plain r²SCAN, whose gap is too narrow. The cell has 144 sites, on r²SCAN's lattice, with one mean-value k-point and smooth cutoffs centred on 510 eV (HSE06 and HISS) and 540 eV (DD-r²SCAN and r²SCAN). Each charge's start came from a search of many sites, shapes and spins in r²SCAN and HSE06, on an earlier build. HSE06 relaxed those starts. To find two states that a downhill path joins, one charge's structure is then given the other charge and relaxed. Each method relaxed both states at those spins, and followed each along the line through the minima, with closed shells kept unpolarised. Lower electronic states were searched for at both minima's structures, and not at the other points. The points take a looser SCF tolerance than the default, which moved a test's energy by under 0.2 meV. Where the carrier leaves its orbital on the defect, the difference of the two curves is extended as a straight line. Levels have Kumagai and Oba's correction (Phys. Rev. B 89, 195205), and count from that method's own band edges. The ions beyond the cell are added, as a second vibration that a point charge displaces, to the relaxation energies, Huang–Rhys factors, light, barriers and cross-sections. Cross-sections follow Alkauskas, Yan and Van de Walle (Phys. Rev. B 90, 075202), on each method's anharmonic curves. All take HSE06's electron–phonon coupling with the bands within 26 meV of the edge, uncorrected for the cell's charge, and a point charge's Sommerfeld factor at HSE06's harmonic mean mass. That analysis is by our own code. There is no spin–orbit coupling, dispersion term, vibrational entropy or narrowing of the gap by vibrations.", "lab_check": {"result": "This kind missed most of the marks that were set before it was compared with measurements. Only its levels passed. The figures are HSE06's, mostly for Si, Ge and GaN, and no gate oxide or silicon nitride was checked.", "levels": "Passed in HSE06 and DD-r²SCAN, and missed in the other two. 55 of 57 were found, and missed by 0.13 eV on average (10% of the gap), and by up to 0.67. DD-r²SCAN's missed by 0.13, HISS's by 0.18 and r²SCAN's by 0.28. Differences within a host missed by 0.14 eV, which is 90% of their mean size, though those over 0.2 eV had the right sign in 93% of pairs. The only three in oxides (Ga₂O₃ and ZnO) were all about 0.4 eV too shallow (34 to 71% of their depth). HSE06's gaps of GaN and AlN are 8% too narrow, and the other hybrids' 5 to 16% too wide. Oxides' gaps may be further off.", "relaxation_energies": "Missed. 20 were too large by 0.17 eV on average (53% of the measured mean), as an offset and not a factor, and the other hybrids' were larger still. In GaN about 0.07 eV of that comes from how the measured ones are defined. Changes within a host were good to 28%, and those over 0.1 eV had the right sign in 96% of pairs. Ten phonon energies were 37% too low, largely as they leave out the ions beyond the cell.", "light": "Missed. All 16 energies were too low, by 0.45 eV on average (17%; DD-r²SCAN's missed by 12% and HISS's by 11%) and by up to 1.3 in ZnO, though changes over 0.2 eV within a host all had the right sign. Ten widths in GaN were within 11% on average, but their order was unreliable.", "cross_sections": "Missed badly. 30 of 44 got a value. The 16 that release under three times their relaxation energy were off by a median factor of 10, and by up to 10⁵. The other 14 were off by a median factor of about 6,000, and by up to 10¹⁰ or more, nearly all too low, as were all 7 at attractive centres.", "barriers": "Missed. The cross-sections' own had a value for only 11, which missed by 0.02 eV on average, or as much as their size. Of the 16 classical barriers on the curves, 8 were under 0.1 eV, and the rest were 0.12 to 2.3 eV. So a high barrier or a small cross-section here doesn't show that the real capture is slow."}, "known_error": "A random sample, of 69 levels of 25 defects, was repeated in HSE06 in a cell about twice as large, at one k-point. In gaps over 2 eV the levels moved by 0.3% of the gap on average, the relaxation energies by 1.5% of their mean and the barriers by 5% of theirs. In narrower gaps those were 1.3%, 7% and 27%, the last mostly in a few cases. Cross-sections typically moved under twofold, but at worst by over 10⁵ (in Ge). By the later, fuller set of those repeats, about one in nine distances between the minima, and one in seven Huang–Rhys factors, moved by 10% or more. Searching 26 crossings in all coordinates changed their barriers by about 20% of their mean, and lowered 5 by over 0.1 eV. In a small cell, VASP's HSE06 repeated 172 sums of the two relaxation energies to 0.3% of their mean in the wider gaps, and to 0.5% in the narrower. In one more it ended in another electronic state, and was 55% higher. A barrier that rests on an extended curve is rough. Searching 61 defects again, with three times the random moves, found a lower state at 7 of their 183 stable charges (4%).", "definitions": "Q is the mass-weighted distance along the straight line from the higher charge's minimum (x = 0) to the lower's (x = 1). A charge's relaxation energy is its energy at the other's structure above its own minimum. Its phonon energy is from the cell's curvature along Q about that minimum, and its Huang–Rhys factor counts the phonons in its relaxation. A barrier on the curves is the least classical energy at which the two states meet, with the carrier at its band's edge. Tunnelling or a crossing off the line can make a real activation energy far lower, and a repulsive centre's field adds to it. Marcus's is (released − λ)²/4λ, for the mean relaxation energy λ, where the two are within twofold. A capture is inverted if it releases more than the final charge's relaxation energy. Light's energies are vertical ones, between the level and that band's edge. They're given where they lie in the gap and both charges keep the carrier on the defect, and don't show that it glows. A width is at half height, for a Gaussian. It takes one vibration along the line for all those in the cell, and so is narrower than they would give wherever soft and stiff ones both take part. A cross-section is for direct capture by many phonons alone, into one final structure, and is the coefficient over √(3kT/m), with the density-of-states mass. It leaves out capture through excited or hydrogen-like states, other vibrations, Auger capture and light, so a real one can be far larger. The carrier is taken to be in its band, though many oxides trap holes by themselves. A host's atom between the sites, with an empty site beside it, has sometimes just swung aside by about 1 Å, with its bonds whole. A small v is a vacancy.", "notes_with_values_in_HSE06_unless_they_name_another_method": ["Some of these results are doubtful; see the notes after them."], "band_gap_eV": {"HSE06": 7.82, "DD-r²SCAN": 10.58, "HISS": 8.97, "r²SCAN": 6.61}, "level_above_valence_band_eV": {"HSE06": 5.04, "DD-r²SCAN": 6.94, "HISS": 5.9, "r²SCAN": 4.14}, "distance_between_the_minima_u½Å": {"HSE06": 3.55, "DD-r²SCAN": 3.45, "HISS": 3.62, "r²SCAN": 3.41}, "longest_move_of_an_atom_Å": {"HSE06": 0.32, "DD-r²SCAN": 0.29, "HISS": 0.31, "r²SCAN": 0.29}, "part_of_each_relaxation_energy_from_ions_beyond_the_cell_eV": 0.33, "states": [{"charge": 0, "net_spin_μB": 2, "structure_in_HSE06": "One Zr lies 0.52 Å from a 4-fold site of Si, with 3 O at 1.92 to 1.93 Å and 1 C at 2.13 Å. One C lies on a 2-fold site of O, with 1 Si at 1.80 Å and 1 Zr at 2.13 Å. Those two atoms are 2.13 Å apart.", "relaxation_energy_eV": {"HSE06": 1.11, "DD-r²SCAN": 1.16, "HISS": 1.16, "r²SCAN": 1.06}, "phonon_energy_meV": {"HSE06": 23, "DD-r²SCAN": 24, "HISS": 23, "r²SCAN": 23}, "Huang_Rhys_factor": {"HSE06": 37.0, "DD-r²SCAN": 37.0, "HISS": 39.0, "r²SCAN": 34.0}}, {"charge": -1, "net_spin_μB": 1, "structure_in_HSE06": "One Zr lies on a 4-fold site of Si, with 3 O at 1.96 to 1.98 Å and 1 C at 2.03 Å. One C lies 0.41 Å from a 2-fold site of O, with 1 Si at 1.75 Å and 1 Zr at 2.03 Å. Those two atoms are 2.03 Å apart.", "relaxation_energy_eV": {"HSE06": 1.15, "DD-r²SCAN": 1.2, "HISS": 1.21, "r²SCAN": 1.11}, "phonon_energy_meV": {"HSE06": 24, "DD-r²SCAN": 25, "HISS": 24, "r²SCAN": 24}, "Huang_Rhys_factor": {"HSE06": 37.0, "DD-r²SCAN": 37.0, "HISS": 39.0, "r²SCAN": 35.0}}], "electron_capture": {"reaction": "C_O–Zr_Si(0) + e⁻ → C_O–Zr_Si(-1)", "centre": "neutral", "energy_released_eV": {"HSE06": 2.78, "DD-r²SCAN": 3.64, "HISS": 3.08, "r²SCAN": 2.47}, "barrier_rests_on_an_extended_curve_in": "HSE06, DD-r²SCAN and HISS", "Marcus's_barrier_eV": {"HSE06": 0.6, "DD-r²SCAN": 1.29, "HISS": 0.76, "r²SCAN": 0.44}, "emitted_light_eV": {"HSE06": 1.63, "DD-r²SCAN": 2.44, "HISS": 1.87, "r²SCAN": 1.36}, "its_width_at_0_K_eV": {"HSE06": 0.58, "DD-r²SCAN": 0.59, "HISS": 0.58, "r²SCAN": 0.57}, "absorbed_light_that_frees_the_carrier_eV": {"HSE06": 3.9, "DD-r²SCAN": 4.8, "HISS": 4.24, "r²SCAN": 3.53}, "doubts_on_the_cross_section": "With the coupling at C_O–Zr_Si(0) instead, HSE06 gives 1e-20 cm².", "direct_multiphonon_cross_section_at_300_K_cm²": {"HSE06": 3.9e-19, "DD-r²SCAN": 1.3e-23, "HISS": 3e-20, "r²SCAN": 6.6e-18}, "its_range_among_the_hybrids_in_decades": 4.5, "in_HSE06": {"coupling_eV_per_u½Å": 0.034, "coupling_taken_at": "C_O–Zr_Si(-1)", "Sommerfeld_factor_at_300_K": 1.0, "coefficient_at_300_K_cm³_per_s": 6.5e-12, "cross_section_cm²": {"150 K": 1.2e-19, "450 K": 1.5e-18}, "its_activation_energy_near_300_K_eV": 0.07}}, "hole_capture": {"reaction": "C_O–Zr_Si(-1) + h⁺ → C_O–Zr_Si(0)", "centre": "attractive", "energy_released_eV": {"HSE06": 5.04, "DD-r²SCAN": 6.94, "HISS": 5.9, "r²SCAN": 4.14}, "barrier_rests_on_an_extended_curve_in": "HSE06, DD-r²SCAN, HISS and r²SCAN", "barrier_on_the_curves_eV": {"HSE06": "over 2.5", "DD-r²SCAN": "over 2.5", "HISS": "over 2.5", "r²SCAN": "over 2.5"}, "Marcus's_barrier_eV": {"HSE06": "over 2.5", "DD-r²SCAN": "over 2.5", "HISS": "over 2.5", "r²SCAN": 2.15}, "emitted_light_eV": {"HSE06": 3.93, "DD-r²SCAN": 5.78, "HISS": 4.73, "r²SCAN": 3.08}, "its_width_at_0_K_eV": {"HSE06": 0.57, "DD-r²SCAN": 0.58, "HISS": 0.57, "r²SCAN": 0.56}, "absorbed_light_that_frees_the_carrier_eV": {"HSE06": 6.19, "DD-r²SCAN": 8.14, "HISS": 7.1, "r²SCAN": 5.25}, "doubts_on_the_cross_section": "In HSE06 the capture releases over three times its relaxation energy, where one vibration gives far too little, and other routes usually take over. An attractive centre often captures much faster through its hydrogen-like states.", "direct_multiphonon_cross_section_at_300_K_cm²": {"HSE06": "under 1e-24", "DD-r²SCAN": "under 1e-24", "HISS": "under 1e-24", "r²SCAN": "under 1e-24"}, "in_HSE06": {"coupling_eV_per_u½Å": 0.021, "coupling_taken_at": "C_O–Zr_Si(0)", "Sommerfeld_factor_at_300_K": 63.0}}, "agreement_between_methods": {"the_level_lies": {"in the gap's upper half": "HSE06, DD-r²SCAN, HISS and r²SCAN"}, "the_lower_barrier_on_the_curves_is": {"the electron's": "HSE06, DD-r²SCAN, HISS and r²SCAN"}, "the_electron's_capture_is": {"inverted": "HSE06, DD-r²SCAN, HISS and r²SCAN"}, "the_hole's_capture_is": {"inverted": "HSE06, DD-r²SCAN, HISS and r²SCAN"}, "range_of_λ_among_the_hybrids_as_percent_of_its_mean": 4}, "atoms_in_HSE06": {"orbital_that_takes_the_carrier": "By Löwdin's projections at x = 0.5 and one k-point, which can make like atoms differ, it has 69% on C1 (mostly p) and 16% on Zr1 (mostly d), and 0% on the half of the atoms that is furthest from the defect.", "bonds_and_near_distances_that_change_most_Å_from_0_to_-1": ["O4–Zr1 3.005 → 3.335", "Zr1–C1 2.130 → 2.028", "Si1–C1 1.798 → 1.747", "O2–Zr1 1.929 → 1.977", "O1–Zr1 1.920 → 1.963", "O3–Zr1 1.932 → 1.969"], "columns": "atom | place at x = 0, in Å from the defect's middle | move to x = 1, in Å | moments at x = 0 and 1, in μB | Bader charges likewise", "nearest_atoms": ["Zr1 | -0.67 0.37 -0.75 | 0.17 -0.10 0.19 | 0.20 0.14 | 2.58 2.45", "C1 | 0.67 -0.37 0.75 | 0.07 0.19 0.24 | 1.39 0.63 | -1.28 -1.77", "Si1 | 1.27 -1.93 1.39 | -0.01 0.13 -0.04 | 0.17 0.10 | 3.25 3.21", "O1 | -1.62 1.70 0.25 | 0.04 0.03 -0.08 | 0.02 0.01 | -1.50 -1.54", "O2 | -1.66 -1.20 -1.27 | 0.06 -0.04 0.09 | 0.02 0.00 | -1.50 -1.54", "O3 | 0.67 0.88 -2.05 | 0.07 -0.07 0.05 | 0.03 0.02 | -1.49 -1.53", "O4 | -2.12 2.00 -2.81 | -0.06 -0.01 -0.05 | 0.00 0.00 | -1.68 -1.68"]}, "curves_in_HSE06": {"columns": "x | Q in u½Å | the cell's energy in eV above its own minimum, of C_O–Zr_Si(0) | of C_O–Zr_Si(-1). Brackets mark a point that the curve leaves out, as one charge's electrons are changing their state there or before it, and a dash one that wasn't obtained.", "points": ["-1.75 | -6.21 | 2.611 | –", "-1.30 | -4.61 | 1.408 | (4.202)", "-0.86 | -3.05 | 0.606 | (2.783)", "-0.42 | -1.49 | 0.143 | 1.640", "0.00 | 0.00 | 0.000 | 0.820", "0.25 | 0.89 | 0.050 | 0.465", "0.50 | 1.78 | 0.198 | 0.208", "0.75 | 2.66 | 0.442 | 0.053", "1.00 | 3.55 | 0.781 | 0.000", "1.41 | 5.00 | 1.536 | 0.145", "1.83 | 6.49 | 2.561 | 0.610", "2.24 | 7.96 | 3.829 | 1.410", "2.67 | 9.48 | (5.434) | 2.589"]}, "host_crystal": {"primitive_cell_Å": ["4.9192 0.0000 0.0000", "-2.4596 4.2602 0.0000", "0.0000 0.0000 5.4160"], "supercell_matrix": [[-2, 1, 0], [-2, -3, 0], [2, 1, 2]], "nearest_image_Å": 13, "means_over_directions_in_r²SCAN": {"optical_permittivity": 2.4, "static_permittivity": 4.5, "mean_longitudinal_optical_phonon_meV": 124}, "masses_of_one_band_and_valley_in_HSE06": {"electron": {"density_of_states": 0.49, "harmonic_mean": 0.49}, "hole": {"density_of_states": 4.2, "harmonic_mean": 3.0}}}, "notes_on_the_results": {"notes_with_values_in_HSE06_unless_they_name_another_method": ["This C_O–Zr_Si(-1) lies 0.98 eV above the lowest that was found at that charge, which is no longer the defect as it's named. The level between the two charges' lowest states is at 4.07 eV from the valence band's edge.", "In the search for starts this pair at 0 lay above its separated parts at every Fermi level, so there it isn't bound, and would last only while they can't move.", "A level that involves a strongly relaxed state can depend on the cell. "]}, "run_times": ["HSE06 relaxation and search for lower electronic states in our DFT code, 4 runs (144 atoms): 19 to 39 s each on one H100.", "HSE06 in our DFT code: both charges' relaxations, the points of both curves, and the searches for lower electronic states (144 atoms): 209 s on one H100.", "HSE06 relaxation of the perfect supercell, and band edges in the primitive cell, in our DFT code (144 atoms): 15 s on one H200.", "HSE06 electron–phonon couplings with the band edges in our DFT code (144 atoms): 137 s on one H100.", "DD-r²SCAN in our DFT code: both charges' relaxations, the points of both curves, and the searches for lower electronic states (144 atoms): 290 s on one H100.", "DD-r²SCAN relaxation of the perfect supercell, and band edges in the primitive cell, in our DFT code (144 atoms): 14 s on one H200.", "HISS in our DFT code: both charges' relaxations, the points of both curves, and the searches for lower electronic states (144 atoms): 323 s on one H100.", "HISS relaxation of the perfect supercell, and band edges in the primitive cell, in our DFT code (144 atoms): 24 s on one H200.", "r²SCAN in our DFT code: both charges' relaxations, the points of both curves, and the searches for lower electronic states (144 atoms): 977 s on 32 vCPUs (AMD EPYC 9755).", "r²SCAN relaxation of the perfect supercell, and band edges in the primitive cell, in our DFT code (144 atoms): 10 s on 32 vCPUs (AMD EPYC)."]}